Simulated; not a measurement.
{"formula": "C12H14Br2SiZr", "space_group": "C2/c", "property": "orbital make-up of the electronic states", "method": {"name": "r²SCAN+rVV10, with Löwdin's projections of the states", "program": "our DFT code", "known_error": "In our tests on 61 crystals, our DFT code and VASP agreed within 0.05 eV on a centre and 1 point on a share nine times in ten, but another choice of orbitals often changes a share by 10 to 60% of itself, and typically moves a centre by 0.1 eV, or by 0.3 for an early metal's d and 0.7 for a metal's p."}, "notes": ["Our DFT code projects the states on free atoms' orbitals, made orthogonal by Löwdin's method, and our own script averages over energy, so counts and shares are approximate.", "A shell's centre is the mean energy of the middle 80% of its filled states, over all its element's atoms, and its marks are the means around their 10% and 90% points. Its count includes its share of the bonds, so a formally empty shell has one too.", "Energies are from the valence-band top, and states are counted down to −12 eV, or −17 for Zr 4d, Si 3p, C 2p and Br 4p. A shell may have gaps between its marks, so its centre is a mean and needn't be a level. Weight in a distant band can pull a mark far out, and the centre too.", "The shares of the highest filled and the lowest empty state are means over any states that are degenerate with them. Those within 0.3 eV can differ, since a flatter band nearby can outweigh that state.", "The rest of the states lies in shells that aren't named, such as most elements' outer s, or in no orbital, as between the atoms. Most metals' empty p shells aren't projected on, so their neighbours' counts and shares take in part of that weight.", "These states are calculated without spin–orbit coupling, which would split Br 4p.", "The remaining notes are on the crystal's structure and ground state.", "In a crystal of molecules, the gap in r²SCAN+rVV10 was typically 35 to 45% narrower than by G₀W₀ in our tests."], "values": {"filled_shells": {"Zr 4d": {"electrons_per_atom": 2.5, "centre_eV": null, "lower_mark_eV": null, "upper_mark_eV": -0.7}, "Si 3p": {"electrons_per_atom": 1.9, "centre_eV": null, "lower_mark_eV": null, "upper_mark_eV": -1.8}, "C 2p": {"electrons_per_atom": 3.2, "centre_eV": null, "lower_mark_eV": null, "upper_mark_eV": -1.0}, "H 1s": {"electrons_per_atom": 0.7, "centre_eV": -5.46, "lower_mark_eV": -9.7, "upper_mark_eV": -3.5}, "Br 4p": {"electrons_per_atom": 5.4, "centre_eV": -1.66, "lower_mark_eV": -2.4, "upper_mark_eV": -0.5}}, "shares_within_0.3_eV_of_the_valence_band_top_percent": {"C 2p": 65, "Br 4p": 27, "Zr 4d": 6, "the rest": 1}, "shares_within_0.3_eV_of_the_conduction_band_bottom_percent": {"Zr 4d": 60, "C 2p": 23, "Br 4p": 12, "H 1s": 1, "the rest": 4}, "shares_of_the_highest_filled_state_percent": {"C 2p": 64, "Br 4p": 28, "Zr 4d": 7, "the rest": 1}, "shares_of_the_lowest_empty_state_percent": {"Zr 4d": 60, "C 2p": 23, "Br 4p": 11, "H 1s": 2, "the rest": 5}}, "structure": {"cell": {"a": 13.484, "b": 10.039, "c": 10.999, "beta": 112.32}, "sites": [["Zr", "4e", 0, 0.1797, 0.25], ["Si", "4e", 0, 0.5142, 0.25], ["C", "8f", 0.0091, 0.3863, 0.1305], ["C", "8f", 0.0375, 0.1948, 0.4965], ["C", "8f", 0.0745, 0.1956, 0.0684], ["C", "8f", 0.0783, 0.3103, 0.4568], ["C", "8f", 0.1034, 0.3113, 0.1481], ["C", "8f", 0.1264, 0.3891, 0.8178], ["H", "8f", 0.0841, 0.1194, 0.5642], ["H", "8f", 0.1289, 0.1211, 0.0592], ["H", "8f", 0.1253, 0.3189, 0.8931], ["H", "8f", 0.1395, 0.3333, 0.7399], ["H", "8f", 0.1621, 0.3373, 0.4891], ["H", "8f", 0.1842, 0.3387, 0.211], ["H", "8f", 0.1946, 0.4559, 0.8624], ["Br", "8f", 0.1584, 0.0107, 0.3387]], "relaxed_in": "r²SCAN+rVV10", "starting_structure": "a measured one from the Crystallography Open Database"}, "ground_state": {"method": "r²SCAN+rVV10", "program": "our DFT code", "energy_above_hull_meV_per_atom": 107, "magnetic_order": "none"}, "notes_on_the_results": {"notes": ["Part of Zr 4d lies far down, among the s bands, which pull its lower mark down to −9.7 eV, and can pull its centre too, which comes out at −2.25 eV, so neither is given as a value.", "Part of Si 3p lies far down, among the s bands, which pull its lower mark down to −12.0 eV, and can pull its centre too, which comes out at −4.35 eV, so neither is given as a value.", "Part of C 2p lies far down, among the s bands, which pull its lower mark down to −9.5 eV, and can pull its centre too, which comes out at −4.40 eV, so neither is given as a value."]}, "run_times": {"this_property": ["Our DFT code, r²SCAN+rVV10 single point with density of states (60 atoms, 48 k-points, 294-point k-mesh for the density of states): 3.0 min on 16 vCPUs (Intel Xeon)."]}}